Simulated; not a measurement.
{"formula": "NbSe5", "space_group": "Cmcm", "property": "one free layer's structure and bands, and the energy to peel it off the crystal", "method": {"name": "r²SCAN+rVV10", "program": "dft", "known_error": "In our tests its exfoliation energies lay within the wide scatter of measurements for three crystals and 35% under the one measurement for a fourth, and of gapless layers only graphene has been compared, whose work function it put 0.3 eV too low."}, "notes": ["The layer's values leave out spin–orbit coupling.", "The shortest contact between the crystal's layers is Se–Se.", "The layer was relaxed with about 14 Å of vacuum between its images, keeping its symmetry, and wasn't tested for distortions or unstable vibrations. Its cell is converged to about 0.3% by its stress, with any steps made between relaxations in fixed cells.", "The space group and the ground state are the bulk crystal's, as are the sizes of the errors in the later notes, though their warnings about the method hold for the layer too."], "values": {"exfoliation_energy_meV_per_Å2": 17.3, "exfoliation_energy_meV_per_atom": 63, "layer_band_gap_eV": 0.0, "layer_states_at_fermi_level_per_eV_per_atom": 0.24, "layer_work_function_eV": 4.45, "layer_magnetic_order": "none", "layer_thickness_between_outermost_nuclei_Å": 4.77, "layer_strain_when_freed_percent": {"least": -0.3, "greatest": 0.3}, "layer_spacing_in_the_crystal_Å": 6.8, "shortest_contact_between_layers_Å": 3.83}, "structure": {"free_layer": {"layer_group_in_its_standard_setting": "pmmn", "cell": {"a": 3.51, "b": 12.516, "gamma": 90.0}, "columns": ["element", "x", "y", "height_Å"], "atoms": [["Nb", 0.75, 0.25, -0.719], ["Nb", 0.25, 0.75, 0.719], ["Se", 0.25, 0.1575, -2.384], ["Se", 0.25, 0.3425, -2.384], ["Se", 0.75, 0.75, -1.228], ["Se", 0.25, 0.5631, -0.547], ["Se", 0.25, 0.9369, -0.547], ["Se", 0.75, 0.0631, 0.547], ["Se", 0.75, 0.4369, 0.547], ["Se", 0.25, 0.25, 1.228], ["Se", 0.75, 0.6575, 2.384], ["Se", 0.75, 0.8425, 2.384]], "relaxed_in": "r²SCAN+rVV10"}, "bulk_crystal": {"cell": {"a": 3.522, "b": 13.609, "c": 12.481}, "sites": [["Nb", "4c", 0, 0.1965, 0.25], ["Se", "4c", 0, 0.8393, 0.25], ["Se", "8f", 0, 0.2901, 0.063], ["Se", "8f", 0, 0.4255, 0.6572]], "relaxed_in": "r²SCAN+rVV10", "starting_structure": "a calculated one from the Alexandria database"}}, "ground_state": {"method": "r²SCAN+rVV10", "program": "dft", "energy_above_hull_meV_per_atom": 61, "magnetic_order": "none"}, "run_times": {"this_property": ["r²SCAN+rVV10 single point, 10 runs (12 atoms): from 15 s (80 k-points, cell with vacuum) to 65 s (800 k-points) on 16 vCPUs (AMD EPYC), summing to 5.8 min.", "r²SCAN+rVV10 relaxation in a fixed cell, 4 runs (12 atoms, 80 k-points, cell with vacuum): from 20 s (5 steps) to 27 s (6 steps) on 16 vCPUs (AMD EPYC), summing to 93 s.", "r²SCAN+rVV10 single point with band energies (12 atoms, 80 k-points, bands at 94 k-points, cell with vacuum): 37 s on 16 vCPUs (AMD EPYC).", "Together these used 2.1 vCPU-hours."]}}